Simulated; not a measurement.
{"formula": "Na10Be4Si4O17", "space_group": "P-43m", "property": "infrared spectrum", "method": {"name": "r²SCAN, from the harmonic vibrations at Γ and the Born charges", "program": "dft", "known_error": "In our tests of r²SCAN on 200 measured infrared and Raman lines of 41 crystals, half of the frequencies were within 1.6% and nine in ten within 7%, soft ones worst, but no intensity was compared with a measurement."}, "notes": ["Only a few kinds of bond are examined in naming a mode's motion, so it may also stretch others.", "The lines are at their harmonic, transverse frequencies. Stability away from Γ wasn't calculated. Intensities are areas, averaged over directions and for a mole of the formula as it's written. A relative one has the largest as 100, and is null where symmetry forbids the line. Only the main shares of the kinetic energy are given.", "The remaining notes are on the crystal's structure and ground state.", "The gap in r²SCAN is typically 20 to 30% too narrow, by our tests."], "values": {"infrared_active_lines": 17, "strongest_line_cm-1": 926, "its_intensity_km_per_mol": 6134, "total_intensity_km_per_mol": 16729, "highest_polar_longitudinal_frequency_cm-1": 1060, "lines": [{"frequency_cm-1": 61, "symmetry": "T1", "relative_intensity": null, "raman_active": false, "kinetic_energy": "O 50%, Na 36%"}, {"frequency_cm-1": 96, "symmetry": "T2", "relative_intensity": 5, "raman_active": true, "kinetic_energy": "Na 92%"}, {"frequency_cm-1": 141, "symmetry": "T1", "relative_intensity": null, "raman_active": false, "kinetic_energy": "Na 76%, O 15%"}, {"frequency_cm-1": 151, "symmetry": "A2", "relative_intensity": null, "raman_active": false, "kinetic_energy": "O 100%"}, {"frequency_cm-1": 151, "symmetry": "T1", "relative_intensity": null, "raman_active": false, "kinetic_energy": "Na 81%"}, {"frequency_cm-1": 151, "symmetry": "T2", "relative_intensity": 5, "raman_active": true, "kinetic_energy": "Na 92%"}, {"frequency_cm-1": 177, "symmetry": "T2", "relative_intensity": 7, "raman_active": true, "kinetic_energy": "Na 80%"}, {"frequency_cm-1": 190, "symmetry": "T2", "relative_intensity": 0, "raman_active": true, "kinetic_energy": "Na 97%"}, {"frequency_cm-1": 193, "symmetry": "E", "relative_intensity": null, "raman_active": true, "kinetic_energy": "Na 57%, O 36%"}, {"frequency_cm-1": 200, "symmetry": "T1", "relative_intensity": null, "raman_active": false, "kinetic_energy": "O 73%, Na 21%"}, {"frequency_cm-1": 218, "symmetry": "T2", "relative_intensity": 6, "raman_active": true, "kinetic_energy": "Na 84%"}, {"frequency_cm-1": 230, "symmetry": "T2", "relative_intensity": 20, "raman_active": true, "kinetic_energy": "Na 76%, O 21%"}, {"frequency_cm-1": 237, "symmetry": "T1", "relative_intensity": null, "raman_active": false, "kinetic_energy": "Na 68%, O 29%"}, {"frequency_cm-1": 241, "symmetry": "A1", "relative_intensity": null, "raman_active": true, "kinetic_energy": "Na 94%"}, {"frequency_cm-1": 245, "symmetry": "E", "relative_intensity": null, "raman_active": true, "kinetic_energy": "O 51%, Si 32%, Na 17%"}, {"frequency_cm-1": 278, "symmetry": "E", "relative_intensity": null, "raman_active": true, "kinetic_energy": "O 69%, Na 26%"}, {"frequency_cm-1": 283, "symmetry": "T2", "relative_intensity": 4, "raman_active": true, "kinetic_energy": "O 53%, Si 26%, Na 18%"}, {"frequency_cm-1": 294, "symmetry": "T1", "relative_intensity": null, "raman_active": false, "kinetic_energy": "O 85%"}, {"frequency_cm-1": 328, "symmetry": "T2", "relative_intensity": 4, "raman_active": true, "kinetic_energy": "O 71%, Na 20%"}, {"frequency_cm-1": 361, "symmetry": "A1", "relative_intensity": null, "raman_active": true, "kinetic_energy": "Si 51%, O 45%"}, {"frequency_cm-1": 401, "symmetry": "T2", "relative_intensity": 0, "raman_active": true, "kinetic_energy": "O 87%"}, {"frequency_cm-1": 404, "symmetry": "T1", "relative_intensity": null, "raman_active": false, "kinetic_energy": "O 89%"}, {"frequency_cm-1": 452, "symmetry": "E", "relative_intensity": null, "raman_active": true, "kinetic_energy": "O 72%, Be 15%"}, {"frequency_cm-1": 464, "symmetry": "T2", "relative_intensity": 8, "raman_active": true, "kinetic_energy": "O 74%, Si 21%"}, {"frequency_cm-1": 472, "symmetry": "T1", "relative_intensity": null, "raman_active": false, "kinetic_energy": "O 65%, Be 17%, Si 17%"}, {"frequency_cm-1": 499, "symmetry": "E", "relative_intensity": null, "raman_active": true, "kinetic_energy": "O 95%"}, {"frequency_cm-1": 530, "symmetry": "A1", "relative_intensity": null, "raman_active": true, "kinetic_energy": "O 74%, Be 22%"}, {"frequency_cm-1": 546, "symmetry": "T2", "relative_intensity": 10, "raman_active": true, "kinetic_energy": "O 63%, Si 28%"}, {"frequency_cm-1": 637, "symmetry": "T2", "relative_intensity": 17, "raman_active": true, "kinetic_energy": "O 93%"}, {"frequency_cm-1": 695, "symmetry": "T2", "relative_intensity": 11, "raman_active": true, "kinetic_energy": "Be 69%, O 30%", "motion": "stretches Be–O"}, {"frequency_cm-1": 744, "symmetry": "T2", "relative_intensity": 10, "raman_active": true, "kinetic_energy": "O 51%, Be 44%"}, {"frequency_cm-1": 761, "symmetry": "T1", "relative_intensity": null, "raman_active": false, "kinetic_energy": "Be 68%, O 32%", "motion": "stretches Be–O"}, {"frequency_cm-1": 795, "symmetry": "E", "relative_intensity": null, "raman_active": true, "kinetic_energy": "Be 50%, O 45%", "motion": "stretches Be–O"}, {"frequency_cm-1": 845, "symmetry": "A1", "relative_intensity": null, "raman_active": true, "kinetic_energy": "O 96%", "motion": "stretches Si–O"}, {"frequency_cm-1": 853, "symmetry": "T1", "relative_intensity": null, "raman_active": false, "kinetic_energy": "Si 47%, O 47%", "motion": "stretches Si–O"}, {"frequency_cm-1": 874, "symmetry": "T2", "relative_intensity": 46, "raman_active": true, "kinetic_energy": "O 62%, Be 33%", "motion": "stretches Be–O and Si–O"}, {"frequency_cm-1": 888, "symmetry": "E", "relative_intensity": null, "raman_active": true, "kinetic_energy": "Si 42%, O 33%, Be 25%", "motion": "stretches Si–O"}, {"frequency_cm-1": 892, "symmetry": "A1", "relative_intensity": null, "raman_active": true, "kinetic_energy": "Be 72%, O 28%", "motion": "stretches Be–O"}, {"frequency_cm-1": 926, "symmetry": "T2", "relative_intensity": 100, "raman_active": true, "kinetic_energy": "O 60%, Si 34%", "motion": "stretches Si–O"}, {"frequency_cm-1": 1027, "symmetry": "T2", "relative_intensity": 19, "raman_active": true, "kinetic_energy": "O 57%, Si 40%", "motion": "stretches Si–O"}, {"frequency_cm-1": 1073, "symmetry": "A1", "relative_intensity": null, "raman_active": true, "kinetic_energy": "O 55%, Si 41%", "motion": "stretches Si–O"}]}, "structure": {"cell": {"a": 7.254}, "sites": [["Na", "3c", 0, 0.5, 0.5], ["Na", "3d", 0.5, 0, 0], ["Na", "4e", 0.3403, 0.3403, 0.3403], ["Be", "4e", 0.1331, 0.1331, 0.1331], ["Si", "4e", 0.7794, 0.7794, 0.7794], ["O", "1a", 0, 0, 0], ["O", "4e", 0.6526, 0.6526, 0.6526], ["O", "12i", 0.2612, 0.2612, 0.0001]], "relaxed_in": "r²SCAN", "starting_structure": "a calculated one from the Materials Project"}, "ground_state": {"method": "r²SCAN", "program": "dft", "energy_above_hull_meV_per_atom": 3, "magnetic_order": "none"}, "notes_on_the_results": {"notes": ["By symmetry, the optical modes are 6A1 + 7E, seen in Raman spectra alone; 17T2, seen in both Raman and infrared spectra; and A2 + 10T1, seen in neither.", "The Born charges, as means over directions and each element's atoms, are 1.09 for Na, 1.63 for Be, 2.64 for Si and −1.65 for O. A line's dipole needn't follow from the mean Born charges, since their principal values run from −2.09 to −1.23 for O. A flat surface's strongest phonon polariton, at which the permittivity is −1, lies at 976 cm⁻¹."]}, "run_times": {"this_property": ["r²SCAN DFPT Γ-point phonons, permittivity and Born charges with their ground state (35 atoms, 32 k-points, further k-points of its own for the field's response): 48 s on 16 vCPUs (AMD EPYC)."]}}